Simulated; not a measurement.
{"formula": "FeS", "space_group": "P4/nmm", "property": "quasiparticle band gap", "method": {"name": "G₀W₀ from HSE06, without phonons or spin–orbit coupling", "program": "VASP 6.6.1", "known_error": "In our tests on 15 magnetic insulators of 3d metals, G₀W₀ from HSE06 was within 0.45 eV of the measured gap, mostly an optical one, in five of divalent manganese, and 0.8 to 1.8 eV too wide in the others, but in one more, which r²SCAN leaves nearly without a gap, it was 1.1 eV too narrow."}, "notes": ["The remaining notes are on the crystal's structure and ground state.", "In square sheets of Fe in tetrahedra, r²SCAN gives moments that are too large, and often a gap. Real crystals with such sheets are mostly metals, with smaller moments or, as in FeSe and LiFeAs, no magnetic order.", "r²SCAN+rVV10 can choose the wrong magnetic order, or give one to a crystal that really has none."], "caution": "The crystal's structure or ground state is in some doubt; see the notes after the results.", "structure": {"origin_choice": 2, "cell": {"a": 3.824, "c": 5.024}, "sites": [["Fe", "2a", 0.75, 0.25, 0], ["S", "2c", 0.25, 0.25, 0.2506]], "relaxed_in": "r²SCAN+rVV10", "starting_structure": "a measured one from the Crystallography Open Database"}, "values": {"band_gap_eV": null}, "ground_state": {"method": "r²SCAN+rVV10", "program": "our DFT code", "energy_above_hull_meV_per_atom": 0, "band_gap_eV": 0.55, "magnetic_order": "antiferromagnetic"}, "notes_on_the_results": {"notes": ["G₀W₀ gives no result. VASP's gap in r²SCAN, on its k-mesh, is 0.23 eV where the ground state's is 0.64, so its run settled in another state. On 8 k-points and with the smallest basis, G₀W₀'s gap is 1.29 eV, which isn't counted.", "The remaining notes are on the crystal's structure and ground state.", "Its volume ends 8% larger than in the measured structure from which it began, which is beyond the usual error.", "Only estimates put some other structures of this formula higher, so one may still be lower. They rest partly on stored DFT results in our DFT code's r²SCAN, shifted by a fit to the scale of our DFT code's r²SCAN+rVV10, and partly on structures that a learned potential relaxed, and DFT didn't.", "In its magnetic order, a distortion strains the crystal by up to 2.0%, which is averaged out in the structure that is given."]}, "run_times": {"this_property": ["Our DFT code, r²SCAN+rVV10 single point with band energies (8 atoms, 245 k-points, bands at 13 k-points, spin-polarised): 8 s on 16 vCPUs (AMD EPYC)."]}}